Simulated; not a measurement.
{"title": "Diffusion of Os through TiC, by Ti vacancies", "series": ["Guests in TiC, on the Ti site", "Os in conducting carbides, on a metal's site"], "method": "Plane-wave PAW DFT in our DFT code, in a neutral periodic cell of the ideal crystal, of fixed size, at 0 K, with no zero-point energy or spin–orbit coupling. The learned potentials PET-MAD-S 1.6 and PET-OMat-S 1.0 proposed starting structures, and give none of the values. r²SCAN relaxed them with quicker settings: a 2×2×2 k-mesh, a smearing of 0.2 eV, coarser grids, larger cores for a host's late metals, and plane waves that fade out around 390 eV. r²SCAN's energies are single points at those structures, on a 6×6×6 mesh (interpolated from a coarser one) with that cutoff at 570 eV and a search for lower electronic and magnetic states, and are extrapolated from a smearing of 0.1 eV to none. PBEsol, RPBE and optB86b-vdW gave single points on the coarse mesh, with spin only where r²SCAN has moments and with those structures stretched to each one's own lattice, and take r²SCAN's correction for the mesh.", "search": "As the barrier was high, each potential led a search of its own. In the one that is kept, the potential found 146 forms and tried 513 paths between them. Over both, r²SCAN made 95 relaxations, screened the saddles that could matter by single points, and made 72 climbing-image elastic bands, from bent starts. No saddle's vibrations were calculated. The search allows one vacancy, within 5.6 Å of the guest, and at most one host atom on a wrong site, so it leaves out clusters of vacancies. This is diffusion through the perfect lattice, while in a real film grain boundaries are often much faster.", "definitions": "The migration barrier is the highest saddle of the lowest path found on which the guest can travel without end, over the defect's lowest form. The pair has to travel as a whole, so the vacancy must also get round the guest, or leave it and come back. A binding energy is positive where the two attract. The activation energies are the highest saddle over the lone guest on its site, with and without the cost of making the vacancy, and hold at low temperature while few guests are paired. But where a vacancy costs less than the binding energy, most guests on these sites are paired in equilibrium, so the one with equilibrium vacancies counts from the pair, and equals the migration barrier. Clusters aren't allowed for. A guest that prefers another sort of site has to pay that difference too. A removed host atom goes to a reservoir at either of two limits. Each is where the host meets that pure element (hexagonal close-packed Ti; diamond) or, if that comes first, where the other element's vacancies cost nothing. Each method has its own limits, which are named as in r²SCAN. These are outer bounds, which ignore antisites, the host's other compounds and any that the guest would form. A relaxation volume is by how much the defect would swell a free crystal, and directions are on the conventional cell's three axes.", "known_errors": "Against measurements, the main method's activation energies with equilibrium vacancies, taken at a pure element's chemical potential or midway between the two and not at these records' narrower limits, were 51% off on average (2.25 eV, and at worst 101% too high, for Mo in MoSi₂) for 10 cases in TiC, ZrC, NbC, NiAl, MoSi₂, TiSi₂, CoSi₂ and TiN, and 9 were too high. That misses our mark for the values. The other functionals erred alike. The cell's size and the search's limits explain a part. The rest, which wasn't tested, is probably that real samples are off stoichiometry, and diffuse by clusters of defects or along boundaries. So diffusion in a real film may be many decades faster. The barrier wasn't checked apart from the other terms. In tests, a final mesh 1.6 times as dense moved 9 barriers by 0.01 eV on average (0.4% of their size, and 0.03 eV at most), and 21 vacancies' formation energies by 0.03 eV on average (1.4% of their size, and 0.13 eV at most). Cells of twice the size moved 14 barriers by 0.09 eV on average (3.0% of their size, and 0.39 eV at most), and 12 vacancies' formation energies by 0.07 eV on average (2.3% of their size, and 0.29 eV at most). VASP in our DFT code's place moved 7 barriers by 0.01 eV on average (0.3% of their size, and 0.02 eV at most), and 4 vacancies' formation energies by 0.01 eV on average (0.3% of their size, and 0.02 eV at most). The search can miss a lower path or form. Of 53 routes that a test searched again, twice as hard and with other potentials, 4 ended with a saddle or a resting form over 0.1 eV lower, and 2 with one that much higher, by up to 23% of the barrier. Binding energies are less sure in proportion. The denser mesh moved 7 of them by 0.03 eV on average (9% of their size, and 0.06 eV at most), and the larger cells moved 10 by 0.04 eV (10%, and 0.14 eV at most).", "host": {"name": "TiC", "structure": "rock salt", "space_group": "Fm-3m (225)", "r²SCAN lattice constants, Å": [4.328, 4.328, 4.328], "r²SCAN bulk modulus, GPa": 263, "supercell": "128 sites, at least 12.24 Å from their images", "formation energy, eV per atom": {"r²SCAN": -1.04, "PBEsol": -0.93, "RPBE": -0.88, "optB86b-vdW": -0.97}, "r²SCAN mean Bader charges, e": {"Ti": 1.79, "C": -1.79}, "r²SCAN chemical potentials, in eV from the pure elements'": {"Ti-rich (where C vacancies cost nothing)": {"Ti": -1.29, "C": -0.8}, "C-rich": {"Ti": -2.09, "C": 0.0}}}, "values": {"migration barrier, eV": {"r²SCAN": 6.23, "PBEsol": 6.45, "RPBE": 5.83, "optB86b-vdW": 6.23}, "vacancy's formation energy, eV": {"against pure Ti": {"r²SCAN": 6.41, "PBEsol": 5.79, "RPBE": 5.31, "optB86b-vdW": 6.27}, "Ti-rich (where C vacancies cost nothing)": {"r²SCAN": 5.12, "PBEsol": 4.61, "RPBE": 4.05, "optB86b-vdW": 5.2}, "C-rich": {"r²SCAN": 4.32, "PBEsol": 3.94, "RPBE": 3.55, "optB86b-vdW": 4.34}}, "activation energy with equilibrium vacancies, eV": {"Ti-rich (where C vacancies cost nothing)": {"r²SCAN": 10.8, "PBEsol": 10.46, "RPBE": 9.29, "optB86b-vdW": 10.82}, "C-rich": {"r²SCAN": 10.0, "PBEsol": 9.8, "RPBE": 8.79, "optB86b-vdW": 9.96}}, "the lone vacancy": "It rebuilds itself, which gains 3.09 eV in r²SCAN with the quicker settings. Empty or shared sites: Ti, C, C. An atom of C lies off the sites, 1.49 Å from an atom of C. An atom of C lies off the sites, 1.49 Å from an atom of C.", "binding energy of the lowest pair, eV": {"r²SCAN": 0.55, "PBEsol": 0.59, "RPBE": 0.59, "optB86b-vdW": 0.61}, "activation energy at a fixed concentration of vacancies, eV": {"r²SCAN": 5.68, "PBEsol": 5.86, "RPBE": 5.24, "optB86b-vdW": 5.63}, "the path's highest hop that moves the guest": {"in which": "the guest moves 1.83 Å", "its top over the lowest pair, eV": {"r²SCAN": 6.23, "PBEsol": 6.45, "RPBE": 5.83, "optB86b-vdW": 6.23}}, "directions": "That barrier is for travel in all three dimensions.", "agreement": "r²SCAN, PBEsol, RPBE and optB86b-vdW put the migration barrier from 5.83 to 6.45 eV, a spread of 10% of r²SCAN's value."}, "rates": {"about": "Each is log₁₀ of a rate in s⁻¹, as ν exp(−E/kT) with that functional's energy. ν is 4.4 THz, the frequency in a sine-shaped well of the limiting hop's r²SCAN height, length and mass. That leaves out the entropy and the number of equivalent hops, which can add two or more decades, and an error of 0.1 eV is 0.75 decades at 400 °C.", "one pair's passages over the highest saddle": {"100 °C": {"r²SCAN": -71.5, "PBEsol": -74.5, "RPBE": -66.0, "optB86b-vdW": -71.5}, "400 °C": {"r²SCAN": -34.0, "PBEsol": -35.7, "RPBE": -31.0, "optB86b-vdW": -34.0}, "800 °C": {"r²SCAN": -16.6, "PBEsol": -17.7, "RPBE": -14.7, "optB86b-vdW": -16.6}}}, "the lowest form, in r²SCAN": {"form": "The guest is on a site of Ti, 0.19 Å from its centre. Empty or shared sites: C (2.3 Å from the guest), Ti (3.2 Å from the guest), C (5.0 Å from the guest). An atom of C (3.0 Å from the guest) lies off the sites, 1.47 Å from an atom of C. An atom of C (3.7 Å from the guest) lies off the sites, 1.49 Å from an atom of C.", "guest's nearest atoms' distances, Å": {"C": [2.03, 2.09, 2.12, 2.14, 2.23]}, "guest's Bader charge, e": 0.61, "guest's Bader volume, Å³": 16.1, "guest's moment, μB": 0.0, "relaxation volume, Å³": -2.7, "atoms around the guest (x y z from it, Å)": "C 0.00 0.07 2.03; C 0.00 -2.08 -0.17; C 2.11 0.07 -0.20; C -2.13 0.07 -0.18; C -0.06 2.19 -0.43; Ti 0.00 -2.09 2.00; Ti 2.17 0.08 2.01; Ti -2.18 0.05 2.01; Ti -0.02 2.23 2.02; Ti 2.16 -2.09 -0.18; Ti -2.16 -2.09 -0.17; C -0.55 2.33 -1.85; Ti 2.14 2.23 -0.17; Ti -2.22 2.23 -0.10; Ti 0.00 -2.19 -2.35; Ti -2.24 0.06 -2.33; Ti 2.24 0.05 -2.36"}, "the highest saddle, in r²SCAN": {"on a hop in which": "the guest moves 1.83 Å", "guest's nearest atoms' distances, Å": {"C": [1.88, 1.88, 2.22, 2.22]}, "guest's Bader charge, e": 0.94, "guest's Bader volume, Å³": 13.2, "guest's moment, μB": 0.0, "relaxation volume, Å³": 9.1, "atoms around the guest (x y z from it, Å)": "C 0.28 1.33 1.29; C 0.29 -1.33 -1.29; C -1.71 -1.01 0.99; C -1.71 1.01 -0.99; Ti -1.96 -1.19 -1.18; Ti -1.96 1.19 1.18; C 2.07 -1.09 1.12; C 2.08 1.09 -1.12; C 0.98 -1.53 1.89; C 0.98 1.53 -1.89; Ti 2.42 1.18 1.14; Ti 2.42 -1.18 -1.14; C 0.38 1.11 -3.11; C 0.38 -1.12 3.11"}, "path": {"about": "Energies here are r²SCAN's with the quicker settings, over form A, which is the lowest with the final ones. These hops can be repeated without end, and each round advances the guest by 1.53 Å along [1 1 0] on average.", "forms": {"A": {"energy, eV": 0.0, "form": "The guest is on a site of Ti, 0.19 Å from its centre. Empty or shared sites: C (2.3 Å from the guest), Ti (3.2 Å from the guest), C (5.0 Å from the guest). An atom of C (3.0 Å from the guest) lies off the sites, 1.47 Å from an atom of C. An atom of C (3.7 Å from the guest) lies off the sites, 1.49 Å from an atom of C."}, "B": {"energy, eV": 0.74, "form": "The guest is on a site of Ti, 0.22 Å from its centre. Empty or shared sites: C (2.4 Å from the guest), Ti (3.1 Å from the guest). An atom of C (4.0 Å from the guest) lies off the sites, 1.49 Å from an atom of C."}, "C": {"energy, eV": 1.47, "form": "The guest is on a site of Ti, 0.1 Å from its centre. Empty or shared sites: C (2.2 Å from the guest), Ti (3.2 Å from the guest), C (3.8 Å from the guest). An atom of C (2.4 Å from the guest) lies off the sites, 1.41 Å from an atom of C. An atom of C (3.8 Å from the guest) lies off the sites, 1.47 Å from an atom of C."}, "D": {"energy, eV": 1.83, "form": "The guest is on a site of Ti, 0.16 Å from its centre. Empty or shared sites: C (2.2 Å from the guest), Ti (3.2 Å from the guest), C (3.8 Å from the guest). An atom of C (2.2 Å from the guest) lies off the sites, 1.38 Å from an atom of C. An atom of C (3.3 Å from the guest) lies off the sites, 1.4 Å from an atom of C."}, "E": {"energy, eV": 1.07, "form": "The guest is on a site of Ti, 0.16 Å from its centre. Empty or shared sites: C (2.3 Å from the guest), Ti (3.2 Å from the guest), C (3.8 Å from the guest). An atom of C (3.3 Å from the guest) lies off the sites, 1.48 Å from an atom of C. An atom of C (3.5 Å from the guest) lies off the sites, 1.43 Å from an atom of C."}, "F": {"energy, eV": 1.43, "form": "The guest is on a site of Ti, 0.23 Å from its centre. Empty or shared sites: C (2.3 Å from the guest), Ti (3.3 Å from the guest). An atom of C (3.0 Å from the guest) lies off the sites, 1.34 Å from an atom of C."}, "G": {"energy, eV": 2.76, "form": "The guest is on a site of Ti, 0.18 Å from its centre. Empty site: Ti (2.9 Å from the guest)."}, "H": {"energy, eV": 3.99, "form": "The guest is on a site of Ti, 0.12 Å from its centre. Empty or shared sites: Ti (2.9 Å from the guest), C (4.7 Å from the guest). An atom of C (5.6 Å from the guest) lies off the sites, 1.58 Å from an atom of C."}, "I": {"energy, eV": 3.82, "form": "The guest is on a site of Ti, 0.11 Å from its centre. Empty or shared sites: Ti (3.0 Å from the guest), C (4.7 Å from the guest). An atom of C (5.4 Å from the guest) lies off the sites, 1.49 Å from an atom of C."}, "J": {"energy, eV": 1.83, "form": "The guest is on a site of Ti, 0.09 Å from its centre. Empty or shared sites: Ti (4.4 Å from the guest), C (4.9 Å from the guest). An atom of C (5.3 Å from the guest) lies off the sites, 1.34 Å from an atom of C."}, "K": {"energy, eV": 1.44, "form": "The guest is on a site of Ti, 0.07 Å from its centre. Empty or shared sites: Ti (4.4 Å from the guest), C (4.9 Å from the guest). An atom of C (5.1 Å from the guest) lies off the sites, 1.49 Å from an atom of C."}, "L": {"energy, eV": 1.85, "form": "The guest is on a site of Ti, 0.05 Å from its centre. Empty or shared sites: Ti (4.4 Å from the guest), C (4.9 Å from the guest), C (4.9 Å from the guest). An atom of C (3.8 Å from the guest) lies off the sites, 1.44 Å from an atom of C. An atom of C (4.9 Å from the guest) lies off the sites, 1.49 Å from an atom of C."}, "M": {"energy, eV": 1.37, "form": "The guest is on a site of Ti, 0.15 Å from its centre. Empty or shared sites: C (2.3 Å from the guest), Ti (4.5 Å from the guest), C (5.0 Å from the guest). An atom of C (4.2 Å from the guest) lies off the sites, 1.44 Å from an atom of C. An atom of C (5.1 Å from the guest) lies off the sites, 1.48 Å from an atom of C."}, "N": {"energy, eV": 0.92, "form": "The guest is on a site of Ti, 0.14 Å from its centre. Empty or shared sites: C (2.3 Å from the guest), Ti (4.5 Å from the guest), C (5.0 Å from the guest). An atom of C (4.1 Å from the guest) lies off the sites, 1.44 Å from an atom of C. An atom of C (5.0 Å from the guest) lies off the sites, 1.49 Å from an atom of C."}, "O": {"energy, eV": 0.85, "form": "The guest is on a site of Ti, 0.12 Å from its centre. Empty or shared sites: C (2.3 Å from the guest), Ti (4.4 Å from the guest). An atom of C (5.1 Å from the guest) lies off the sites, 1.48 Å from an atom of C."}, "P": {"energy, eV": 1.62, "form": "The guest is on a site of Ti, 0.12 Å from its centre. Empty or shared sites: Ti (3.1 Å from the guest), C (4.9 Å from the guest). An atom of C (3.2 Å from the guest) lies off the sites, 1.4 Å from an atom of C."}, "Q": {"energy, eV": 1.54, "form": "The guest is on a site of Ti, 0.11 Å from its centre. Empty or shared sites: Ti (2.9 Å from the guest), C (4.7 Å from the guest). An atom of C (3.9 Å from the guest) lies off the sites, 1.39 Å from an atom of C."}, "R": {"energy, eV": 3.64, "form": "The guest is on a site of Ti, 0.64 Å from its centre. Empty or shared sites: Ti (2.5 Å from the guest), C (2.6 Å from the guest), C (4.3 Å from the guest). An atom of C (2.0 Å from the guest) lies off the sites, 1.5 Å from an atom of C. An atom of C (3.5 Å from the guest) lies off the sites, 1.4 Å from an atom of C."}}, "hops": [{"from": "A", "to": "B", "in which": "an atom of C moves 1.91 Å", "top, eV": 1.8}, {"from": "B", "to": "C", "in which": "an atom of C moves 1.66 Å", "top, eV": 1.95}, {"from": "C", "to": "D", "in which": "an atom of C moves 1.25 Å", "top, eV": 2.12}, {"from": "D", "to": "E", "in which": "an atom of C moves 1.18 Å", "top, eV": 1.96}, {"from": "E", "to": "F", "in which": "an atom of C moves 1.72 Å", "top, eV": 2.53}, {"from": "F", "to": "G", "in which": "an atom of C moves 2.49 Å", "top, eV": 4.74}, {"from": "G", "to": "H", "in which": "an atom of C moves 2.04 Å", "top, eV": 5.05}, {"from": "H", "to": "I", "in which": "an atom of C moves 0.36 Å and an atom of C moves 0.33 Å", "top, eV": 4.01}, {"from": "I", "to": "J", "in which": "an atom of Ti moves 3.1 Å", "top, eV": 5.78}, {"from": "J", "to": "K", "in which": "an atom of C moves 0.71 Å", "top, eV": 1.93}, {"from": "K", "to": "L", "in which": "an atom of C moves 1.6 Å", "top, eV": 2.56}, {"from": "L", "to": "M", "in which": "an atom of C moves 1.74 Å and an atom of C moves 1.73 Å", "top, eV": 2.78}, {"from": "M", "to": "N", "in which": "an atom of C moves 0.96 Å", "top, eV": 1.45}, {"from": "N", "to": "O", "in which": "an atom of C moves 1.63 Å", "top, eV": 1.81}, {"from": "O", "to": "N", "in which": "an atom of C moves 1.63 Å", "top, eV": 1.81}, {"from": "N", "to": "M", "in which": "an atom of C moves 0.96 Å", "top, eV": 1.45}, {"from": "M", "to": "L", "in which": "an atom of C moves 1.74 Å and an atom of C moves 1.73 Å", "top, eV": 2.78}, {"from": "L", "to": "K", "in which": "an atom of C moves 1.6 Å", "top, eV": 2.56}, {"from": "K", "to": "J", "in which": "an atom of C moves 0.71 Å", "top, eV": 1.93}, {"from": "J", "to": "I", "in which": "an atom of Ti moves 3.1 Å", "top, eV": 5.78}, {"from": "I", "to": "H", "in which": "an atom of C moves 0.36 Å and an atom of C moves 0.33 Å", "top, eV": 4.01}, {"from": "H", "to": "G", "in which": "an atom of C moves 2.04 Å", "top, eV": 5.05}, {"from": "G", "to": "P", "in which": "an atom of C moves 2.02 Å", "top, eV": 4.8}, {"from": "P", "to": "Q", "in which": "an atom of C moves 1.57 Å", "top, eV": 3.24}, {"from": "Q", "to": "R", "in which": "an atom of C moves 1.86 Å", "top, eV": 4.6}, {"from": "R", "to": "R", "in which": "the guest moves 1.83 Å", "top, eV": 6.21}, {"from": "R", "to": "Q", "in which": "an atom of C moves 1.86 Å", "top, eV": 4.6}, {"from": "Q", "to": "P", "in which": "an atom of C moves 1.57 Å", "top, eV": 3.24}, {"from": "P", "to": "G", "in which": "an atom of C moves 2.02 Å", "top, eV": 4.8}, {"from": "G", "to": "F", "in which": "an atom of C moves 2.49 Å", "top, eV": 4.74}, {"from": "F", "to": "E", "in which": "an atom of C moves 1.72 Å", "top, eV": 2.53}, {"from": "E", "to": "D", "in which": "an atom of C moves 1.18 Å", "top, eV": 1.96}, {"from": "D", "to": "C", "in which": "an atom of C moves 1.25 Å", "top, eV": 2.12}, {"from": "C", "to": "B", "in which": "an atom of C moves 1.66 Å", "top, eV": 1.95}, {"from": "B", "to": "A", "in which": "an atom of C moves 1.91 Å", "top, eV": 1.8}]}, "run_times": ["r²SCAN relaxation of the perfect supercell, in our DFT code (128 atoms): 61 s on 16 vCPUs (AMD EPYC).", "r²SCAN single points at the full cutoff, on the fine mesh with a search for lower electronic states, and on the coarse mesh, in our DFT code, 2 runs (127 to 128 atoms): 764 to 1,262 s each on 32 vCPUs (AMD EPYC, Intel Xeon).", "single points in PBEsol, RPBE, optB86b-vdW, in our DFT code, 2 runs (127 to 128 atoms): 236 to 660 s each on 8 vCPUs (AMD EPYC, Intel Xeon).", "relaxations of a reference crystal or molecule in each functional, in our DFT code, 8 runs (2 to 8 atoms): 9 to 30 s each on 8 vCPUs (AMD EPYC).", "a search for forms and paths with the learned potential PET-OMat-S 1.0, which only proposes structures (127 atoms): 7,741 s on 8 vCPUs (AMD EPYC).", "a stretch of the search for the lowest path, which is many r²SCAN relaxations and elastic bands, in our DFT code, 2 runs (127 atoms): 846 to 964 s each on one H100.", "a search for forms and paths with the learned potential PET-MAD-S 1.6, which only proposes structures (127 atoms): 10,717 s on 8 vCPUs (Intel Xeon).", "r²SCAN single points at the full cutoff, on the fine mesh with a search for lower electronic states, and on the coarse mesh, in our DFT code, 3 runs (127 to 128 atoms): 38 to 46 s each on one H100.", "single points in PBEsol, RPBE, optB86b-vdW, in our DFT code, 2 runs (127 to 128 atoms): 14 to 16 s each on one H100.", "a search for single sites' forms with the learned potential PET-OMat-S 1.0, which only proposes structures, 2 runs (127 to 128 atoms): 85 to 456 s each on 4 vCPUs (AMD EPYC).", "r²SCAN relaxations of one site, in our DFT code, 2 runs (127 to 128 atoms): 214 to 619 s each on 8 vCPUs (AMD EPYC, AMD EPYC 9755)."]}